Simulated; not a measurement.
{"material": "amorphous Si₁O₁.₂₂N₀.₅₂ on Ga₂AsSb", "family": "amorphous insulators on silicon, germanium and other cubic channels", "design": {"channel": "Ga2AsSb", "host": "Si", "guest": null, "share": 0.3, "nitrogen": 0.3}, "what": "one periodic stack of amorphous Si₁O₁.₂₂N₀.₅₂ and Ga₂AsSb(001), with two interfaces", "formula": "Ga48As20N36O82Sb20Si62", "method": "A stack is periodic, with two abrupt interfaces on Ga₂AsSb(001), and has no native oxide, interlayer, hydrogen or fixed charge. Both of the channel's faces end in Ga. The insulator has just enough extra anions to take the electrons of the faces' cut bonds. The channel is an unstrained, ordered cell of eight atoms, and not a random alloy. The insulator was melted and quenched between the faces by the learned potential PET-MAD, with every mass set to 25 u, under restraints that keep the channel whole, its back bonds free of anions, the anions apart and the film unpolarised. Then r²SCAN relaxed it for up to about eight steps at one k-point, with the channel's inner planes held, and lined up the two sides by the potentials at their atoms. The insulator's edges are medians over 6 cells of the glass alone, which PET-MAD quenched and r²SCAN relaxed. They are from PBE0 with 1/ε∞ of exact exchange, in one snapshot of PET-MAD's zero-point and 300 K vibrations. The channel's edges are HSE06's at r²SCAN's lattice, with the valence edge raised as spin–orbit coupling raises r²SCAN's. The code is our DFT code, but for the channel's lattice and spin–orbit shift and the glass's ε∞, which are VASP's.", "check_against_measurements": {"summary": "This method failed its check, against internal photoemission from one group on 12 channels and photoemission from seven groups on silicon. Between channels, a change in the insulator's conduction edge over the channel's valence edge was 0.68 eV off (root mean square), where 0.5 was allowed and predicting no change gives 0.70. A change of insulator was 0.69 eV off for electrons, against 0.64, and 0.87 for holes, against 0.92. Without silica, both were about twice as far off as predicting no change. Against internal photoemission, the conduction edges of insulators other than silica lay 0.5 eV too low on silicon, on average, and 0.5 eV too high on germanium. Barriers for holes were 0.7 eV too high on average, and Al₂O₃'s and HfO₂'s on silicon 0.9 to 2.3 eV too high. Nine of the alloy channels weren't compared, SiGe among them. The channel's gap, which the barrier for electrons subtracts, is unchecked, as are the density, the permittivity and the bonds.", "properties": {}}, "caveats": ["The potential feels no long-range field, and it sets where the ions near the interface end up, and so the interface's dipole. Melting eight pairs again in r²SCAN moved their mean barriers by up to 0.7 eV, and the standard errors leave that out.", "A stack has a gap if r²SCAN gives it over 0.3 eV at its one k-point. The others are averaged in, and the mean is unsound if they are the majority.", "By our own rule, a cell is partly crystallised if its cations' strongest Bragg peak is over half a perfect crystal's. Glassy ones have 0.15 to 0.4 of it, and some lie between.", "The hybrid's gaps of these glasses can miss those of real films by about 2 eV either way. Silica's is 9.9 eV against a measured 8.9 (Afanas'ev and Stesmans, 2000)."], "this_stack": {"electron_barrier_ev": 2.843, "hole_barrier_ev": 3.328, "r2scan_gap_at_one_k_point_ev": 0.841}, "mean_of_all_stacks": {"electron_barrier_ev": 3.509, "hole_barrier_ev": 2.662, "percent_with_a_gap": 60.0}, "partly_crystallised": false, "strongest_bragg_peak_of_the_cations": 0.156, "mean_atom_of_the_channel_faces": {"bonds_to_insulator_anions": 1.75, "bonds_to_insulator_cations": 0.312, "bonds_along_the_face": 0.0, "share_with_under_four_bonds": 0.25}, "largest_force_left_ev_angstrom": 0.121, "quench_ps": 13.8, "structure_from_learned_potential": {"lattice_angstrom": [[11.814, 0.0, 0.0], [0.0, 11.814, 0.0], [0.0, 0.0, 34.456]], "sites_fractional": [["Ga", 0.964, 0.9534, 0.4382], ["Ga", 0.2862, 0.3184, 0.4342], ["Ga", 0.9823, 0.4666, 0.4309], ["Ga", 0.2363, 0.7503, 0.424], ["Ga", 0.5144, 0.0052, 0.4163], ["Ga", 0.7785, 0.2604, 0.4379], ["Ga", 0.5, 0.4716, 0.407], ["Ga", 0.7368, 0.7914, 0.4436], ["As", 0.131, 0.3804, 0.3875], ["Sb", 0.3637, 0.1402, 0.3893], ["As", 0.1144, 0.8759, 0.3877], ["Sb", 0.3816, 0.6385, 0.3815], ["As", 0.646, 0.3575, 0.382], ["Sb", 0.8863, 0.1205, 0.3912], ["As", 0.6393, 0.8763, 0.3836], ["Sb", 0.8651, 0.6315, 0.3947], ["Ga", 0.0148, 0.2483, 0.3451], ["Ga", 0.2384, 0.0018, 0.3448], ["Ga", 0.0003, 0.7419, 0.3458], ["Ga", 0.2392, 0.5044, 0.3425], ["Ga", 0.5088, 0.2465, 0.3427], ["Ga", 0.7504, 0.0095, 0.343], ["Ga", 0.5192, 0.7589, 0.3404], ["Ga", 0.751, 0.5063, 0.3447], ["As", 0.125, 0.125, 0.3], ["Sb", 0.375, 0.375, 0.3], ["As", 0.125, 0.625, 0.3], ["Sb", 0.375, 0.875, 0.3], ["As", 0.625, 0.125, 0.3], ["Sb", 0.875, 0.375, 0.3], ["As", 0.625, 0.625, 0.3], ["Sb", 0.875, 0.875, 0.3], ["Ga", 0.0087, 0.0, 0.2571], ["Ga", 0.2413, 0.25, 0.2571], ["Ga", 0.0087, 0.5, 0.2571], ["Ga", 0.2413, 0.75, 0.2571], ["Ga", 0.5087, 0.0, 0.2571], ["Ga", 0.7413, 0.25, 0.2571], ["Ga", 0.5087, 0.5, 0.2571], ["Ga", 0.7413, 0.75, 0.2571], ["As", 0.125, 0.375, 0.2143], ["Sb", 0.375, 0.125, 0.2143], ["As", 0.125, 0.875, 0.2143], ["Sb", 0.375, 0.625, 0.2143], ["As", 0.625, 0.375, 0.2143], ["Sb", 0.875, 0.125, 0.2143], ["As", 0.625, 0.875, 0.2143], ["Sb", 0.875, 0.625, 0.2143], ["Ga", 0.0087, 0.25, 0.1714], ["Ga", 0.2413, 0.0, 0.1714], ["Ga", 0.0087, 0.75, 0.1714], ["Ga", 0.2413, 0.5, 0.1714], ["Ga", 0.5087, 0.25, 0.1714], ["Ga", 0.7413, 0.0, 0.1714], ["Ga", 0.5087, 0.75, 0.1714], ["Ga", 0.7413, 0.5, 0.1714], ["As", 0.125, 0.125, 0.1286], ["Sb", 0.375, 0.375, 0.1286], ["As", 0.125, 0.625, 0.1286], ["Sb", 0.375, 0.875, 0.1286], ["As", 0.625, 0.125, 0.1286], ["Sb", 0.875, 0.375, 0.1286], ["As", 0.625, 0.625, 0.1286], ["Sb", 0.875, 0.875, 0.1286], ["Ga", 0.0043, 0.0117, 0.0851], ["Ga", 0.2378, 0.2555, 0.0861], ["Ga", 0.0062, 0.5063, 0.0865], ["Ga", 0.2404, 0.754, 0.0857], ["Ga", 0.5061, 0.0049, 0.0894], ["Ga", 0.7441, 0.2448, 0.0867], ["Ga", 0.5069, 0.5053, 0.0848], ["Ga", 0.7466, 0.7411, 0.0888], ["As", 0.1473, 0.4113, 0.0448], ["Sb", 0.3766, 0.1316, 0.0456], ["As", 0.1287, 0.888, 0.0461], ["Sb", 0.3894, 0.6492, 0.0408], ["As", 0.6252, 0.3704, 0.0454], ["Sb", 0.8966, 0.1601, 0.0414], ["As", 0.6392, 0.883, 0.0548], ["Sb", 0.882, 0.6332, 0.0425], ["Ga", 0.0659, 0.3016, 0.9942], ["Ga", 0.2389, 0.0204, 0.002], ["Ga", 0.029, 0.7564, 0.0039], ["Ga", 0.2424, 0.5513, 0.9973], ["Ga", 0.5335, 0.2252, 0.0038], ["Ga", 0.7608, 0.0082, 0.0182], ["Ga", 0.4948, 0.825, 0.01], ["Ga", 0.7431, 0.4976, 0.0083], ["N", 0.36, 0.4686, 0.5772], ["O", 0.2288, 0.7109, 0.4728], ["O", 0.5175, 0.2129, 0.8707], ["O", 0.2158, 0.0851, 0.5171], ["N", 0.2062, 0.0481, 0.7941], ["Si", 0.7387, 0.8589, 0.5562], ["O", 0.6457, 0.6013, 0.9859], ["N", 0.2189, 0.0534, 0.9477], ["Si", 0.6167, 0.6059, 0.7306], ["O", 0.0145, 0.0832, 0.7462], ["O", 0.9921, 0.843, 0.6217], ["O", 0.0209, 0.9682, 0.4879], ["O", 0.4714, 0.8291, 0.5968], ["N", 0.8827, 0.8663, 0.5502], ["N", 0.1804, 0.6375, 0.8311], ["O", 0.6299, 0.0862, 0.9993], ["Si", 0.7659, 0.4175, 0.9233], ["O", 0.7587, 0.568, 0.5059], ["Si", 0.4303, 0.5315, 0.749], ["O", 0.0241, 0.2177, 0.6877], ["O", 0.6085, 0.8768, 0.7921], ["O", 0.0833, 0.3897, 0.874], ["Si", 0.5968, 0.3401, 0.5309], ["O", 0.9178, 0.9758, 0.8293], ["Si", 0.5656, 0.621, 0.6654], ["Si", 0.0697, 0.5309, 0.7434], ["O", 0.6755, 0.5633, 0.6902], ["O", 0.4993, 0.9249, 0.8552], ["N", 0.8541, 0.3941, 0.4521], ["Si", 0.2904, 0.9408, 0.7713], ["O", 0.9296, 0.3791, 0.8178], ["N", 0.6143, 0.4686, 0.5596], ["Si", 0.4435, 0.949, 0.5742], ["Si", 0.3689, 0.8857, 0.8508], ["O", 0.3096, 0.5157, 0.5042], ["O", 0.7125, 0.7581, 0.9337], ["N", 0.1347, 0.6678, 0.8988], ["Si", 0.0973, 0.7979, 0.7385], ["O", 0.3127, 0.4598, 0.9626], ["Si", 0.6429, 0.4285, 0.7927], ["O", 0.6851, 0.2919, 0.9122], ["Si", 0.9523, 0.8571, 0.5052], ["O", 0.0805, 0.9509, 0.8948], ["Si", 0.5803, 0.1798, 0.588], ["N", 0.6956, 0.5383, 0.9107], ["Si", 0.8332, 0.0055, 0.8651], ["N", 0.2899, 0.0008, 0.8677], ["O", 0.6881, 0.3645, 0.4966], ["Si", 0.7086, 0.8578, 0.6484], ["N", 0.8421, 0.1529, 0.5434], ["Si", 0.5564, 0.0379, 0.9613], ["Si", 0.831, 0.1471, 0.5941], ["N", 0.4938, 0.3046, 0.5955], ["O", 0.0873, 0.4404, 0.7072], ["N", 0.3555, 0.7608, 0.8737], ["O", 0.4653, 0.943, 0.9765], ["O", 0.2796, 0.3372, 0.9009], ["N", 0.546, 0.096, 0.8038], ["Si", 0.1375, 0.7439, 0.9405], ["N", 0.8714, 0.84, 0.4633], ["O", 0.7039, 0.1731, 0.6119], ["Si", 0.1512, 0.2919, 0.8972], ["O", 0.0635, 0.4808, 0.4773], ["N", 0.6217, 0.1999, 0.5412], ["Si", 0.0475, 0.4236, 0.5184], ["O", 0.7048, 0.9978, 0.8493], ["Si", 0.3194, 0.2821, 0.7674], ["N", 0.5684, 0.522, 0.7673], ["N", 0.8577, 0.3697, 0.8889], ["O", 0.7147, 0.886, 0.6022], ["O", 0.16, 0.182, 0.867], ["Si", 0.0665, 0.3095, 0.7197], ["O", 0.756, 0.3916, 0.7691], ["O", 0.2287, 0.6669, 0.5496], ["O", 0.9574, 0.5643, 0.8593], ["O", 0.6684, 0.9733, 0.6708], ["O", 0.8039, 0.4153, 0.9672], ["Si", 0.9294, 0.2663, 0.5492], ["N", 0.4803, 0.6109, 0.709], ["O", 0.6802, 0.7182, 0.7453], ["Si", 0.7854, 0.2502, 0.8769], ["O", 0.828, 0.8298, 0.6704], ["O", 0.2234, 0.2812, 0.4802], ["N", 0.6154, 0.7495, 0.6487], ["O", 0.7556, 0.9352, 0.7408], ["O", 0.3097, 0.2317, 0.8135], ["Si", 0.7106, 0.0306, 0.7103], ["O", 0.7992, 0.9085, 0.98], ["Si", 0.9601, 0.8644, 0.6657], ["Si", 0.5918, 0.9707, 0.8252], ["O", 0.9878, 0.9947, 0.6788], ["Si", 0.3848, 0.3303, 0.5613], ["Si", 0.2493, 0.1192, 0.8379], ["O", 0.02, 0.8547, 0.7725], ["O", 0.0644, 0.2712, 0.5289], ["O", 0.3476, 0.609, 0.7764], ["N", 0.1492, 0.6657, 0.9817], ["Si", 0.9671, 0.9353, 0.5861], ["Si", 0.5033, 0.4666, 0.5923], ["Si", 0.1989, 0.2165, 0.5195], ["Si", 0.8058, 0.4383, 0.4959], ["N", 0.0138, 0.812, 0.9523], ["N", 0.4084, 0.4165, 0.4446], ["O", 0.5533, 0.3283, 0.8033], ["O", 0.5158, 0.0579, 0.5925], ["Si", 0.2126, 0.9617, 0.91], ["O", 0.0434, 0.7534, 0.5133], ["N", 0.3571, 0.5571, 0.8898], ["Si", 0.1323, 0.1237, 0.7623], ["O", 0.5311, 0.5639, 0.4974], ["Si", 0.7229, 0.1145, 0.5176], ["O", 0.9911, 0.7722, 0.8432], ["N", 0.4576, 0.3474, 0.5179], ["N", 0.1809, 0.2489, 0.7471], ["Si", 0.5748, 0.9207, 0.4985], ["N", 0.5086, 0.1722, 0.9497], ["Si", 0.4298, 0.4656, 0.4903], ["O", 0.601, 0.095, 0.7281], ["Si", 0.9801, 0.9288, 0.9274], ["Si", 0.181, 0.7504, 0.5148], ["Si", 0.6381, 0.589, 0.5297], ["O", 0.8818, 0.0293, 0.6095], ["O", 0.4715, 0.9149, 0.5294], ["O", 0.5347, 0.0136, 0.467], ["N", 0.0815, 0.9947, 0.5713], ["Si", 0.6411, 0.6452, 0.9423], ["O", 0.6141, 0.8032, 0.4772], ["O", 0.7134, 0.235, 0.8378], ["O", 0.3629, 0.4074, 0.754], ["N", 0.0857, 0.259, 0.9401], ["O", 0.0345, 0.7932, 0.6973], ["O", 0.9227, 0.2548, 0.5972], ["O", 0.9822, 0.0482, 0.9521], ["O", 0.855, 0.1353, 0.8813], ["O", 0.4849, 0.3863, 0.92], ["O", 0.8172, 0.7993, 0.7975], ["N", 0.5206, 0.5865, 0.62], ["O", 0.9377, 0.5252, 0.7577], ["Si", 0.2584, 0.6518, 0.873], ["Si", 0.0967, 0.1231, 0.9565], ["Si", 0.9544, 0.1047, 0.7022], ["O", 0.1529, 0.4768, 0.7775], ["Si", 0.8912, 0.4033, 0.7737], ["N", 0.8514, 0.9209, 0.9041], ["O", 0.3308, 0.8609, 0.806], ["Si", 0.2139, 0.6014, 0.7857], ["O", 0.3144, 0.9885, 0.5787], ["Si", 0.9601, 0.428, 0.86], ["Si", 0.3543, 0.4402, 0.919], ["N", 0.6873, 0.9698, 0.5264], ["N", 0.9067, 0.401, 0.5313], ["O", 0.4155, 0.2036, 0.7476], ["O", 0.7378, 0.1477, 0.4725], ["O", 0.8186, 0.1176, 0.7061], ["O", 0.6409, 0.9761, 0.9309], ["N", 0.1309, 0.6611, 0.7488], ["Si", 0.9386, 0.8512, 0.8099], ["Si", 0.5788, 0.2157, 0.8284], ["O", 0.138, 0.468, 0.5501], ["O", 0.4041, 0.9903, 0.7511], ["O", 0.5093, 0.6754, 0.9325], ["N", 0.6494, 0.718, 0.5581], ["O", 0.1159, 0.1463, 0.0038], ["Si", 0.6535, 0.5654, 0.8649], ["Si", 0.4584, 0.667, 0.8878], ["Si", 0.0565, 0.6609, 0.8574], ["Si", 0.7162, 0.8308, 0.7679], ["Si", 0.4933, 0.0949, 0.7566], ["Si", 0.5376, 0.2618, 0.914], ["O", 0.2711, 0.2581, 0.5573], ["O", 0.2316, 0.8718, 0.5238], ["O", 0.2383, 0.8409, 0.9323], ["O", 0.9573, 0.3091, 0.7488], ["Si", 0.7486, 0.8895, 0.9374], ["O", 0.6974, 0.4764, 0.8337], ["Si", 0.261, 0.5344, 0.5476], ["N", 0.5639, 0.662, 0.8557], ["Si", 0.2027, 0.983, 0.5496], ["Si", 0.5641, 0.7267, 0.6011], ["O", 0.2116, 0.8786, 0.7395]]}, "structure_after_r2scan": {"lattice_angstrom": [[11.814, 0.0, 0.0], [0.0, 11.814, 0.0], [0.0, 0.0, 34.456]], "sites_fractional": [["Ga", 0.9526, 0.9427, 0.4355], ["Ga", 0.2694, 0.3051, 0.4311], ["Ga", 0.9674, 0.455, 0.4297], ["Ga", 0.2292, 0.745, 0.4222], ["Ga", 0.5069, 0.0, 0.4141], ["Ga", 0.7621, 0.2454, 0.4354], ["Ga", 0.4915, 0.4625, 0.4067], ["Ga", 0.7223, 0.78, 0.4387], ["As", 0.1213, 0.3792, 0.3858], ["Sb", 0.3581, 0.1351, 0.3875], ["As", 0.1082, 0.872, 0.3866], ["Sb", 0.384, 0.6383, 0.3828], ["As", 0.6385, 0.3514, 0.381], ["Sb", 0.8852, 0.1156, 0.3906], ["As", 0.6359, 0.8782, 0.3808], ["Sb", 0.8569, 0.6245, 0.3945], ["Ga", 0.0118, 0.2457, 0.3443], ["Ga", 0.2345, 0.9971, 0.3441], ["Ga", 0.9955, 0.7365, 0.3456], ["Ga", 0.239, 0.5046, 0.3432], ["Ga", 0.5033, 0.2418, 0.3417], ["Ga", 0.7506, 0.0106, 0.342], ["Ga", 0.5167, 0.757, 0.3397], ["Ga", 0.7454, 0.5014, 0.3442], ["As", 0.125, 0.125, 0.3], ["Sb", 0.375, 0.375, 0.3], ["As", 0.125, 0.625, 0.3], ["Sb", 0.375, 0.875, 0.3], ["As", 0.625, 0.125, 0.3], ["Sb", 0.875, 0.375, 0.3], ["As", 0.625, 0.625, 0.3], ["Sb", 0.875, 0.875, 0.3], ["Ga", 0.0087, 0.0, 0.2571], ["Ga", 0.2413, 0.25, 0.2571], ["Ga", 0.0087, 0.5, 0.2571], ["Ga", 0.2413, 0.75, 0.2571], ["Ga", 0.5087, 0.0, 0.2571], ["Ga", 0.7413, 0.25, 0.2571], ["Ga", 0.5087, 0.5, 0.2571], ["Ga", 0.7413, 0.75, 0.2571], ["As", 0.125, 0.375, 0.2143], ["Sb", 0.375, 0.125, 0.2143], ["As", 0.125, 0.875, 0.2143], ["Sb", 0.375, 0.625, 0.2143], ["As", 0.625, 0.375, 0.2143], ["Sb", 0.875, 0.125, 0.2143], ["As", 0.625, 0.875, 0.2143], ["Sb", 0.875, 0.625, 0.2143], ["Ga", 0.0087, 0.25, 0.1714], ["Ga", 0.2413, 0.0, 0.1714], ["Ga", 0.0087, 0.75, 0.1714], ["Ga", 0.2413, 0.5, 0.1714], ["Ga", 0.5087, 0.25, 0.1714], ["Ga", 0.7413, 0.0, 0.1714], ["Ga", 0.5087, 0.75, 0.1714], ["Ga", 0.7413, 0.5, 0.1714], ["As", 0.125, 0.125, 0.1286], ["Sb", 0.375, 0.375, 0.1286], ["As", 0.125, 0.625, 0.1286], ["Sb", 0.375, 0.875, 0.1286], ["As", 0.625, 0.125, 0.1286], ["Sb", 0.875, 0.375, 0.1286], ["As", 0.625, 0.625, 0.1286], ["Sb", 0.875, 0.875, 0.1286], ["Ga", 0.0076, 0.0085, 0.0839], ["Ga", 0.2387, 0.2531, 0.085], ["Ga", 0.008, 0.503, 0.0853], ["Ga", 0.2421, 0.7504, 0.0849], ["Ga", 0.5057, 0.0047, 0.0892], ["Ga", 0.7433, 0.2456, 0.0853], ["Ga", 0.5059, 0.5044, 0.0841], ["Ga", 0.7492, 0.7372, 0.0884], ["As", 0.1416, 0.399, 0.0416], ["Sb", 0.3721, 0.1225, 0.0433], ["As", 0.1253, 0.8774, 0.0434], ["Sb", 0.3841, 0.6398, 0.0378], ["As", 0.6192, 0.3647, 0.0426], ["Sb", 0.8895, 0.1491, 0.0388], ["As", 0.6369, 0.8784, 0.0549], ["Sb", 0.8766, 0.6227, 0.0401], ["Ga", 0.0488, 0.2789, 0.994], ["Ga", 0.2351, 0.0083, 0.9992], ["Ga", 0.0242, 0.7417, 0.0012], ["Ga", 0.2367, 0.5355, 0.9939], ["Ga", 0.5289, 0.2143, 0.0015], ["Ga", 0.7556, 0.9944, 0.0139], ["Ga", 0.4953, 0.8156, 0.01], ["Ga", 0.7375, 0.4881, 0.0038], ["N", 0.3407, 0.4439, 0.5733], ["O", 0.2047, 0.6817, 0.4674], ["O", 0.4997, 0.1872, 0.8679], ["O", 0.1956, 0.0615, 0.512], ["N", 0.1877, 0.0182, 0.7908], ["Si", 0.7177, 0.8345, 0.5517], ["O", 0.6452, 0.5934, 0.9797], ["N", 0.2097, 0.0322, 0.944], ["Si", 0.5971, 0.5757, 0.7263], ["O", 0.9988, 0.0485, 0.7416], ["O", 0.9736, 0.8149, 0.6168], ["O", 0.0075, 0.9494, 0.4855], ["O", 0.4479, 0.8027, 0.5933], ["N", 0.8614, 0.8422, 0.5454], ["N", 0.1633, 0.6136, 0.8265], ["O", 0.6287, 0.0779, 0.9949], ["Si", 0.7531, 0.3993, 0.9185], ["O", 0.7373, 0.5466, 0.5025], ["Si", 0.4105, 0.5, 0.744], ["O", 0.0064, 0.1845, 0.6834], ["O", 0.5897, 0.8525, 0.7874], ["O", 0.069, 0.3639, 0.8691], ["Si", 0.5772, 0.3164, 0.526], ["O", 0.9022, 0.9499, 0.8236], ["Si", 0.5453, 0.5963, 0.661], ["Si", 0.0507, 0.4976, 0.7398], ["O", 0.6563, 0.5392, 0.6853], ["O", 0.4862, 0.8953, 0.852], ["N", 0.8374, 0.3807, 0.4487], ["Si", 0.2713, 0.9109, 0.768], ["O", 0.9131, 0.3473, 0.8132], ["N", 0.5944, 0.4433, 0.5552], ["Si", 0.4217, 0.9213, 0.5696], ["Si", 0.3545, 0.8597, 0.8473], ["O", 0.2859, 0.4892, 0.5011], ["O", 0.6884, 0.7487, 0.9243], ["N", 0.1173, 0.6458, 0.8943], ["Si", 0.0778, 0.7655, 0.7341], ["O", 0.3032, 0.4419, 0.9585], ["Si", 0.6243, 0.3966, 0.788], ["O", 0.6696, 0.2728, 0.9074], ["Si", 0.9347, 0.8387, 0.5011], ["O", 0.0679, 0.933, 0.8913], ["Si", 0.5587, 0.1534, 0.5825], ["N", 0.6867, 0.5217, 0.9044], ["Si", 0.8203, 0.9833, 0.86], ["N", 0.2765, 0.976, 0.8634], ["O", 0.6704, 0.3417, 0.4921], ["Si", 0.6907, 0.8298, 0.6439], ["N", 0.8209, 0.1286, 0.5379], ["Si", 0.5513, 0.0271, 0.9583], ["Si", 0.81, 0.1192, 0.5888], ["N", 0.4735, 0.2795, 0.5904], ["O", 0.07, 0.4076, 0.7036], ["N", 0.3398, 0.7342, 0.8691], ["O", 0.4665, 0.9279, 0.9743], ["O", 0.2653, 0.3139, 0.8973], ["N", 0.5263, 0.0682, 0.8006], ["Si", 0.1238, 0.7228, 0.9364], ["N", 0.8555, 0.8308, 0.4588], ["O", 0.6824, 0.1446, 0.606], ["Si", 0.1367, 0.2681, 0.8938], ["O", 0.0465, 0.4616, 0.4765], ["N", 0.5995, 0.1753, 0.5357], ["Si", 0.0269, 0.4011, 0.5167], ["O", 0.6916, 0.9715, 0.8444], ["Si", 0.3022, 0.2512, 0.7623], ["N", 0.5493, 0.4873, 0.7615], ["N", 0.842, 0.3473, 0.8838], ["O", 0.6941, 0.8603, 0.5979], ["O", 0.1463, 0.1581, 0.8632], ["Si", 0.0486, 0.2764, 0.7154], ["O", 0.7369, 0.3562, 0.7645], ["O", 0.2063, 0.6436, 0.545], ["O", 0.943, 0.5374, 0.8526], ["O", 0.6557, 0.9459, 0.6666], ["O", 0.7898, 0.3994, 0.9623], ["Si", 0.9077, 0.2413, 0.5451], ["N", 0.4607, 0.5803, 0.7044], ["O", 0.6597, 0.6866, 0.7427], ["Si", 0.769, 0.2283, 0.8722], ["O", 0.8095, 0.7937, 0.6648], ["O", 0.2001, 0.2582, 0.4753], ["N", 0.5941, 0.7247, 0.6443], ["O", 0.7403, 0.8995, 0.7359], ["O", 0.2937, 0.2026, 0.8084], ["Si", 0.6943, 0.999, 0.7072], ["O", 0.7802, 0.8893, 0.9755], ["Si", 0.9409, 0.8321, 0.661], ["Si", 0.5762, 0.944, 0.8217], ["O", 0.9623, 0.9631, 0.6741], ["Si", 0.3646, 0.3063, 0.5563], ["Si", 0.233, 0.0926, 0.8341], ["O", 0.9951, 0.8206, 0.7668], ["O", 0.0435, 0.2474, 0.5251], ["O", 0.3283, 0.5769, 0.7717], ["N", 0.1397, 0.6468, 0.9776], ["Si", 0.9475, 0.908, 0.5815], ["Si", 0.4838, 0.4405, 0.5882], ["Si", 0.1778, 0.1929, 0.5146], ["Si", 0.7866, 0.4186, 0.4927], ["N", 0.0023, 0.7935, 0.9489], ["N", 0.3899, 0.4045, 0.4405], ["O", 0.5324, 0.2998, 0.7996], ["O", 0.4938, 0.0316, 0.5868], ["Si", 0.2004, 0.9405, 0.9065], ["O", 0.0224, 0.7313, 0.5081], ["N", 0.3391, 0.5315, 0.8843], ["Si", 0.1141, 0.0923, 0.7588], ["O", 0.5094, 0.5439, 0.4944], ["Si", 0.7012, 0.0904, 0.5122], ["O", 0.9739, 0.7471, 0.839], ["N", 0.4377, 0.3248, 0.513], ["N", 0.1639, 0.2159, 0.7423], ["Si", 0.5536, 0.8958, 0.4943], ["N", 0.4964, 0.1587, 0.9476], ["Si", 0.4084, 0.4455, 0.4869], ["O", 0.5828, 0.0591, 0.725], ["Si", 0.9685, 0.9111, 0.9243], ["Si", 0.1597, 0.7252, 0.5094], ["Si", 0.617, 0.5654, 0.5264], ["O", 0.8619, 0.0023, 0.6043], ["O", 0.4523, 0.8824, 0.5256], ["O", 0.5065, 0.9916, 0.465], ["N", 0.0613, 0.965, 0.5655], ["Si", 0.6303, 0.6297, 0.9357], ["O", 0.5957, 0.7831, 0.4708], ["O", 0.6937, 0.2099, 0.8339], ["O", 0.342, 0.3769, 0.7477], ["N", 0.0727, 0.2386, 0.937], ["O", 0.0186, 0.763, 0.6921], ["O", 0.9012, 0.2267, 0.5927], ["O", 0.9731, 0.0287, 0.9498], ["O", 0.8422, 0.1149, 0.8743], ["O", 0.4719, 0.3685, 0.9139], ["O", 0.7961, 0.77, 0.795], ["N", 0.5018, 0.5608, 0.6157], ["O", 0.9177, 0.4904, 0.7528], ["Si", 0.2411, 0.6276, 0.8686], ["Si", 0.0885, 0.1039, 0.9535], ["Si", 0.9357, 0.0729, 0.6984], ["O", 0.133, 0.4464, 0.7746], ["Si", 0.8722, 0.3687, 0.7693], ["N", 0.8407, 0.9041, 0.9001], ["O", 0.3168, 0.8342, 0.8025], ["Si", 0.1949, 0.5711, 0.7816], ["O", 0.2926, 0.9609, 0.5729], ["Si", 0.9461, 0.401, 0.8548], ["Si", 0.3396, 0.4179, 0.9148], ["N", 0.6664, 0.9457, 0.5216], ["N", 0.8859, 0.377, 0.5281], ["O", 0.4005, 0.1748, 0.7427], ["O", 0.7147, 0.1245, 0.4667], ["O", 0.8004, 0.0884, 0.704], ["O", 0.6323, 0.9707, 0.9254], ["N", 0.1111, 0.6284, 0.7442], ["Si", 0.9189, 0.8231, 0.8055], ["Si", 0.5587, 0.1885, 0.8254], ["O", 0.1169, 0.4434, 0.5488], ["O", 0.383, 0.9621, 0.7469], ["O", 0.4963, 0.6465, 0.9261], ["N", 0.6273, 0.6944, 0.554], ["O", 0.1123, 0.128, 0.0004], ["Si", 0.6376, 0.5397, 0.8587], ["Si", 0.4424, 0.639, 0.8822], ["Si", 0.0399, 0.6359, 0.853], ["Si", 0.6967, 0.8003, 0.7645], ["Si", 0.4746, 0.0643, 0.7532], ["Si", 0.5228, 0.2427, 0.9103], ["O", 0.2509, 0.2345, 0.5521], ["O", 0.2124, 0.8476, 0.5163], ["O", 0.2252, 0.8177, 0.927], ["O", 0.9396, 0.2743, 0.7447], ["Si", 0.7335, 0.876, 0.9322], ["O", 0.6818, 0.4497, 0.8278], ["Si", 0.2391, 0.5106, 0.5446], ["N", 0.5429, 0.6297, 0.8483], ["Si", 0.1818, 0.9566, 0.5435], ["Si", 0.543, 0.7024, 0.5969], ["O", 0.1918, 0.8463, 0.7369]]}, "definitions": "The barrier for holes is the channel's valence edge less the insulator's, and that for electrons is the insulator's conduction edge less the channel's. By our own rule, the glass's valence edge passes over one filled level for every 20 anions, which in oxides usually puts it 0.2 to 0.7 eV under the highest, and with nitrogen can put it further. Its conduction edge passes over up to as many empty levels that are spread over fewer than ten atoms.", "run_times": ["r²SCAN and HSE06 on the channel's crystal in our DFT code (8 atoms): 91 s on 16 vCPUs (AMD EPYC).", "melt, quench and vibrations of the glass with PET-MAD, 6 runs (118 atoms): 2,823 to 2,901 s each on 4 vCPUs (AMD EPYC).", "r²SCAN relaxation of the glass in our DFT code, 6 runs (118 atoms): 81 to 374 s each on 16 vCPUs (AMD EPYC, Intel Xeon).", "levels of the glass in our DFT code, once with HSE06 and twice with dielectric-dependent PBE0, 6 runs (118 atoms): 159 to 203 s each on 16 vCPUs (AMD EPYC).", "melt and quench of the insulator on the channel with PET-MAD, 10 runs (268 atoms): 738 to 1,572 s each on 16 vCPUs (AMD EPYC, Intel Xeon).", "r²SCAN relaxation of the stack in our DFT code, 10 runs (268 atoms): 300 to 610 s each on 16 vCPUs (AMD EPYC, Intel Xeon)."]}